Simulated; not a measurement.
{"formula": "ZrSiS", "space_group": "P4/nmm", "property": "the elastic constants, and the bulk, shear and Young's moduli", "method": {"name": "small strains, starting from the crystal as relaxed in r²SCAN+rVV10", "program": "our DFT code", "run_in": "r²SCAN+rVV10", "as_run": ["Our DFT code strained the relaxed crystal, in r²SCAN+rVV10."], "in_general": "The cell is strained slightly along each independent direction, its atoms are relaxed, and the elastic constants are read from the stresses, in the ground state's own method and magnetic order. The moduli are Hill's means for a dense polycrystal at 0 K. They say how a perfect crystal gives at first, and nothing of when it yields or breaks. Our DFT code, VASP or ABINIT gives the forces and stresses, and our own scripts fit the constants to them. Outside our DFT code they also relax the atoms, and they correct VASP's stress for its cutoff."}, "notes": ["Our DFT code strained the relaxed crystal, in r²SCAN+rVV10."], "structure": {"origin_choice": 2, "cell": {"a": 3.543, "c": 8.112}, "sites": [["Zr", "2c", 0.25, 0.25, 0.2691], ["Si", "2a", 0.75, 0.25, 0], ["S", "2c", 0.25, 0.25, 0.622]], "relaxed_in": "r²SCAN+rVV10", "starting_structure": "a measured one from the Crystallography Open Database"}, "values": {"bulk_modulus_in_GPa": 138, "shear_modulus_in_GPa": 97, "Young's_modulus_in_GPa": 237}, "notes_on_the_results": {"notes": ["Elastic constants in GPa (atoms relaxed under strains of about 2%, x along a and y in the plane of a and b): C₁₁ = 278, C₁₂ = 74.7, C₁₃ = 81.7, C₃₃ = 214, C₄₄ = 92.9, C₆₆ = 134.", "A polycrystal, by Hill's mean: bulk modulus 138 GPa, shear modulus 97.5 GPa, Young's modulus 237 GPa, Poisson's ratio 0.21."]}, "run_times": {"this_calculation": ["Our DFT code, r²SCAN+rVV10 relaxation in a fixed cell for the elastic constants, 4 runs (6 atoms, 3,249 k-points, 5 steps): 29 to 68 s each on 16 vCPUs, summing to 3.3 min."]}}